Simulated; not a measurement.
{"formula": "C10H13NO6", "space_group": "P1", "property": "spin–orbit splittings at the band edges", "method": {"name": "r²SCAN with spin–orbit coupling", "program": "dft", "known_error": "In our tests on 11 semiconductors with no atom heavier than tellurium, r²SCAN's split-off energies were typically 5% under the measured ones (in Carrier and Wei, arXiv:cond-mat/0403409), while its gaps are usually too narrow, and its spin splittings have had only one test against measurement (Sakano et al., arXiv:1205.3005)."}, "notes": ["The bands, and so the gap, were made self-consistent with spin–orbit coupling, with no atom moved.", "Coordinates of k are in the reciprocal axes of the conventional cell.", "The remaining notes are on the crystal's structure and ground state.", "In a crystal of molecules, the gap in r²SCAN+rVV10 was typically 35 to 45% narrower than by G₀W₀ in our tests."], "structure": {"cell": {"a": 5.978, "b": 7.421, "c": 12.704, "alpha": 88.01, "beta": 77.56, "gamma": 70.21}, "sites": [["C", "1a", 0, 0, 0], ["C", "1a", 0.0026, 0.111, 0.5482], ["C", "1a", 0.0088, 0.9058, 0.5393], ["C", "1a", -0.0009, 0.4847, 0.9053], ["C", "1a", 0.0493, 0.484, 0.7933], ["C", "1a", 0.0688, 0.0053, 0.8884], ["C", "1a", 0.1788, 0.9409, 0.0596], ["C", "1a", 0.1872, 0.4288, 0.9604], ["C", "1a", 0.29, 0.4262, 0.7378], ["C", "1a", 0.3136, 0.9491, 0.8382], ["C", "1a", 0.4244, 0.8835, 0.0106], ["C", "1a", 0.4273, 0.3726, 0.9032], ["C", "1a", 0.4495, 0.2191, 0.2334], ["C", "1a", 0.491, 0.8874, 0.8991], ["C", "1a", 0.4806, 0.3709, 0.7911], ["C", "1a", 0.519, 0.3981, 0.209], ["C", "1a", 0.6124, 0.4501, 0.303], ["C", "1a", 0.6602, 0.6363, 0.2744], ["C", "1a", 0.776, 0.6937, 0.516], ["C", "1a", 0.7929, 0.8947, 0.4974], ["H", "1a", 0.0542, 0.9033, 0.6847], ["H", "1a", 0.1777, 0.828, 0.4812], ["H", "1a", 0.1696, 0.0398, 0.2104], ["H", "1a", 0.1451, 0.4294, 0.0476], ["H", "1a", 0.1897, 0.804, 0.2018], ["H", "1a", 0.1749, 0.5079, 0.2029], ["H", "1a", 0.1926, 0.4766, 0.5905], ["H", "1a", 0.2826, 0.5251, 0.3965], ["H", "1a", 0.3685, 0.9549, 0.7516], ["H", "1a", 0.4403, 0.2867, 0.5868], ["H", "1a", 0.4526, 0.5112, 0.5928], ["H", "1a", 0.4741, -0.0436, 0.5854], ["H", "1a", 0.5609, 0.8354, 0.0593], ["H", "1a", 0.5376, 0.9084, 0.2972], ["H", "1a", 0.575, 0.3291, 0.9457], ["H", "1a", 0.6655, 0.3693, 0.136], ["H", "1a", 0.6674, 0.3263, 0.7454], ["H", "1a", 0.6817, 0.8434, 0.8593], ["H", "1a", 0.7866, 0.3408, 0.3067], ["H", "1a", 0.8227, 0.919, 0.4107], ["H", "1a", 0.8096, 0.0411, 0.0402], ["H", "1a", 0.8116, 0.5298, 0.9497], ["H", "1a", 0.904, 0.5287, 0.7494], ["H", "1a", 0.9227, 0.9829, 0.2034], ["H", "1a", 0.9549, 0.3486, 0.4725], ["H", "1a", 0.9298, 0.0567, 0.8414], ["O", "1a", 0.007, 0.8234, 0.6412], ["O", "1a", 0.0412, 0.1698, 0.6291], ["O", "1a", 0.2364, 0.2332, 0.2326], ["O", "1a", 0.3145, 0.5524, 0.1934], ["O", "1a", 0.4509, 0.458, 0.4017], ["O", "1a", 0.4949, 0.7895, 0.3272], ["O", "1a", 0.5726, 0.0325, 0.5514], ["O", "1a", 0.5856, 0.6853, 0.5759], ["O", "1a", 0.6145, 0.0695, 0.2521], ["O", "1a", 0.8328, 0.6407, 0.2035], ["O", "1a", 0.9571, 0.2103, 0.4639], ["O", "1a", 0.959, 0.5539, 0.4702], ["N", "1a", 0.1107, 0.9407, 0.1766], ["N", "1a", 0.3472, 0.4243, 0.6203]], "relaxed_in": "r²SCAN+rVV10", "starting_structure": "a measured one from the Crystallography Open Database"}, "values": {"r²SCAN_gap_without_the_coupling_eV": 4.64, "r²SCAN_gap_with_the_coupling_eV": 4.64, "valence_top_at": "zone-boundary point k = (0.5, 0, 0)", "conduction_bottom_at": "zone-boundary point k = (0, 0, 0.5)", "valence_spin_splitting_meV": 0, "valence_spin_splitting_coefficient_α_eV_Å": "under 0.05", "conduction_spin_splitting_meV": 0, "conduction_spin_splitting_coefficient_α_eV_Å": "under 0.05"}, "ground_state": {"method": "r²SCAN+rVV10", "program": "dft", "energy_above_hull_meV_per_atom": 175, "magnetic_order": "none"}, "notes_on_the_results": {"notes": ["Without the coupling, neither edge is a threefold level that lies clear of the other bands, so no split-off energy is given.", "Spins at the valence edge: the band's two branches lie within 1 meV of each other. Near the zone-boundary point k = (0.5, 0, 0) they have no splitting that is linear in k, or one with a coefficient under 0.05 eV Å.", "Spins at the conduction edge: the band's two branches lie within 1 meV of each other. Near the zone-boundary point k = (0, 0, 0.5) they have no splitting that is linear in k, or one with a coefficient under 0.05 eV Å."]}, "run_times": {"this_property": ["r²SCAN single point, 2 runs (60 atoms): 11 s (24 k-points) and 39 s (100 k-points) on 16 vCPUs (AMD EPYC).", "r²SCAN single point with band energies, 2 runs (60 atoms, 24 k-points): 35 s (bands at 68 k-points) and 52 s (bands at 113 k-points) on 16 vCPUs (AMD EPYC).", "r²SCAN+SOC single point with band energies (60 atoms, 24 k-points, with a search for the band edges over many further k-points): 3.5 min on 16 vCPUs (Intel Xeon).", "Together these used 92 vCPU-minutes."]}}